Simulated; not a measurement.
{"formula": "BaCa3S4", "space_group": "P4/mmm", "property": "band gap under pressure", "method": {"name": "r²SCAN+rVV10, from cells of slightly less and more volume with the shape and atoms relaxed, at 0 K", "program": "dft", "known_error": "In our tests of r²SCAN on nine mostly stiff crystals without moments, the gap's dE/d ln V was on average 1.0 eV from the measured one and its dE/dP 7 meV per GPa, though a soft crystal's error per GPa can be many times that."}, "notes": ["The remaining notes are on the crystal's structure and ground state.", "The gap in r²SCAN+rVV10 is typically 20 to 30% too narrow, by our tests."], "caution": "Some of these results are doubtful; see the notes after them.", "values": {"gap_slope_with_pressure_meV_per_GPa": null, "gap_slope_with_log_volume_eV": null, "least_direct_gap_slope_with_log_volume_eV": 2.59, "hydrostatic_bulk_modulus_GPa": 56.3}, "structure": {"cell": {"a": 4.19, "c": 11.715}, "sites": [["Ba", "1a", 0, 0, 0], ["Ca", "1b", 0, 0, 0.5], ["Ca", "2h", 0.5, 0.5, 0.2598], ["S", "1c", 0.5, 0.5, 0], ["S", "1d", 0.5, 0.5, 0.5], ["S", "2g", 0, 0, 0.2634]], "relaxed_in": "r²SCAN+rVV10", "starting_structure": "a calculated one from the Open Quantum Materials Database"}, "ground_state": {"method": "r²SCAN+rVV10", "program": "dft", "energy_above_hull_meV_per_atom": 92, "band_gap_eV": 2.49, "magnetic_order": "none"}, "notes_on_the_results": {"notes": ["With 2% less and more volume (steps of 0.02 in ln V), and the shape and atoms relaxed, the pressure changes by +1.17 and −1.08 GPa, which is a bulk modulus of 56.3 GPa. Each 1% of volume changes a by 0.33% and c by 0.33%.", "The r²SCAN+rVV10 gap changes by −89 meV when squeezed and by +70 meV when stretched. Those make no single slope, as the top of the valence bands moves to another k-point when stretched. The squeezed side alone gives a dE/d ln V of 4.47 eV and the stretched side 3.52, and neither counts as a result.", "The least direct gap changes by −54 meV when squeezed and by +50 meV when stretched, so its dE/d ln V is 2.59 eV and its dE/dP is −46.1 meV per GPa."]}, "run_times": {"this_property": ["r²SCAN+rVV10 relaxation in a fixed cell, 5 runs (8 atoms, 196 k-points): from 6 s (4 steps) to 11 s (2 steps) on 16 vCPUs (Intel Xeon), summing to 37 s.", "r²SCAN+rVV10 single point with band energies, 3 runs (8 atoms, 50 k-points, bands at 30 k-points): 10 to 12 s each on 4 vCPUs (Intel Xeon), summing to 34 s.", "Together these used 12 vCPU-minutes."]}}